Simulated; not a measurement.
{"material": "amorphous Si₄₈B₃₀Al₁₄Sr₈ oxide", "family": "silicate glasses and oxynitrides", "design": {"base": "Si", "second": "Sr", "second_percent": 8, "third": "B", "third_percent": 30, "fourth": "Al", "fourth_percent": 14, "nitrogen": 0}, "nominal_atomic_percent": {"Al": 5.19, "B": 11.11, "O": 62.96, "Si": 17.78, "Sr": 2.96}, "method": "One cell of this glass, which learned potentials quenched from the melt and DFT then relaxed. One cell's values scatter about the glass's. Springs kept the hot anions from pairing. So fast a quench leaves more disorder than a real glass has, and the composition may really crystallise or unmix. VASP then calculated the cells in r²SCAN+rVV10 at one k-point, without spin. A cell counts as relaxed if no force is over 0.15 eV/Å. A learned potential proposes how the ions follow a strain or a field, and directions in which it slides are pinned. That can leave one cell's modulus a fifth too high. The moduli are Voigt's averages, an upper bound. Neighbours are counted within 1.32 times the cation's usual distance to its three nearest anions, and their means are over the cations. The mean bond length averages each kind of bond's median. The formation energy is from the elements' crystals and molecules, whose runs had their own cutoff and k-meshes, with no correction. The electrons' responses are plain r²SCAN's. The spectrum is of independent electrons on a finer mesh, with the empty bands raised by HSE06's shift. Tauc's line is fitted where α is 30,000 to 200,000 per cm, and no gap is given where it ends well below the cells' lowest transitions. The index is at 633 nm, from ε∞ in a finite field, with that spectrum's dispersion.", "check_against_measurements": {"summary": "Against measurements on dense films and bulk glasses of oxides and oxynitrides, this method's mean error, and its root-mean-square error in a change, were: density 1% low and 5% (45 cases); Young's modulus 18% low and 21% (29 cases); index 1% high and 3% (34 cases); dielectric constant κ 3% low and 37% (76 cases); Tauc gap 13% low and 23% (31 cases, and 1 with no value). Over amorphous materials of all sorts, they were 1% high and 2% for 50 bond lengths, and 1% high and 13% for 53 coordination numbers. No formation energy or thermal conductivity was compared.", "properties": {"density": {"bar": "met", "least_change_taken_as_resolved": "12%"}, "Young's modulus": {"bar": "missed, with an error in a change of 21% (23% among films), against a bar of 11% and 64% for predicting no change", "least_change_taken_as_resolved": "26%"}, "refractive index": {"bar": "missed, with an error in a change of 4.1% among films, against a bar of 3.5% and 19% for predicting no change", "least_change_taken_as_resolved": "7%"}, "dielectric constant κ": {"bar": "missed, with an error in a change of 37% (45% among films), against a bar of 15% and 90% for predicting no change", "least_change_taken_as_resolved": "57%"}, "Tauc gap": {"bar": "missed, with an error in a change of 23%, against a bar of 9% and 39% for predicting no change", "least_change_taken_as_resolved": "26%"}, "mean bond length": {"bar": "missed, with an error in a change of 2.7% among films, against a bar of 2% and 22% for predicting no change", "least_change_taken_as_resolved": "4%"}, "mean coordination number": {"bar": "missed, with an error in a change of 13% (15% among films), against a bar of 10% and 69% for predicting no change", "least_change_taken_as_resolved": "17%"}}}, "atoms_in_the_cell": {"Al": 5, "B": 11, "O": 63, "Si": 18, "Sr": 3}, "density_g_per_cm3": 2.503, "youngs_modulus_gpa": 62.745, "mean_coordination": 3.946, "mean_bond_length_angstrom": 1.721, "formation_energy_ev_per_atom": -2.899, "bulk_modulus_gpa": 42.84, "shear_modulus_gpa": 24.98, "failures": [], "structure_from_the_learned_potential": {"cubic_cell_side_angstrom": 11.068, "positions_angstrom": {"Al": [[1.898, 0.178, 11.065], [3.196, 10.307, 4.225], [9.961, 2.968, 9.59], [10.733, 2.964, 6.65], [8.575, 4.934, 7.478]], "B": [[3.618, 7.041, 1.846], [10.071, 5.22, 5.291], [4.094, 1.399, 5.841], [3.647, 5.296, 3.497], [2.579, 3.2, 6.884], [9.367, 7.326, 8.511], [2.139, 5.81, 6.783], [2.698, 7.858, 5.499], [7.469, 4.83, 2.506], [9.169, 9.065, 6.899], [4.793, 4.195, 10.459]], "O": [[6.686, 10.346, 5.055], [2.216, 6.587, 5.597], [6.033, 6.814, 9.792], [1.773, 6.264, 7.974], [6.071, 0.215, 1.05], [10.438, 6.176, 4.341], [7.809, 9.735, 2.287], [0.905, 10.957, 7.366], [2.243, 0.887, 9.483], [4.802, 7.614, 2.407], [2.976, 8.579, 4.383], [6.278, 7.814, 4.658], [0.002, 3.876, 10.675], [5.348, 1.587, 5.247], [3.622, 3.946, 3.285], [5.982, 3.566, 10.464], [4.791, 6.709, 7.492], [10.613, 1.469, 5.787], [7.088, 1.06, 3.237], [1.385, 2.598, 7.456], [11.02, 5.315, 1.85], [8.75, 4.861, 2.887], [2.972, 6.046, 2.565], [7.966, 5.41, 10.888], [9.553, 3.482, 7.905], [0.507, 0.96, 0.695], [4.736, 10.957, 3.257], [6.896, 5.073, 8.006], [0.458, 10.04, 4.884], [3.519, 10.842, 0.716], [3.404, 0.272, 5.6], [0.581, 8.941, 2.241], [9.74, 9.226, 0.565], [2.612, 4.493, 6.595], [8.01, 8.477, 6.494], [1.202, 9.696, 10.791], [3.856, 8.759, 9.045], [5.536, 9.103, 6.947], [2.984, 8.506, 6.702], [8.454, 7.743, 9.436], [9.975, 8.372, 7.779], [1.768, 3.451, 1.452], [8.807, 5.207, 5.794], [3.65, 2.4, 6.658], [7.363, 7.905, 0.614], [9.514, 10.29, 6.47], [10.753, 1.521, 9.019], [4.542, 5.851, 4.362], [10.324, 2.753, 1.988], [7.071, 3.817, 1.662], [9.26, 7.383, 2.341], [6.621, 5.836, 2.845], [8.479, 2.894, 10.474], [0.36, 7.35, 10.876], [4.426, 4.876, 9.317], [10.456, 0.189, 2.928], [8.765, 0.855, 1.143], [4.129, 2.04, 1.756], [11.017, 4.315, 5.647], [2.058, 10.927, 3.086], [9.629, 6.06, 8.302], [3.256, 7.348, 0.622], [3.925, 4.262, 0.458]], "Si": [[3.337, 3.441, 1.768], [0.187, 3.828, 1.227], [9.91, 5.983, 2.849], [1.109, 1.169, 8.406], [6.627, 8.91, 5.784], [8.601, 8.565, 1.481], [5.583, 5.792, 8.546], [4.564, 0.519, 1.658], [7.529, 6.879, 10.426], [6.01, 0.491, 4.284], [10.917, 11.003, 6.068], [0.612, 10.24, 3.242], [0.259, 8.714, 0.605], [5.603, 6.816, 3.608], [4.31, 8.279, 7.619], [10.309, 1.165, 1.643], [7.511, 0.224, 1.9], [7.432, 3.861, 0.074]], "Sr": [[1.324, 8.621, 8.603], [4.961, 8.851, 0.006], [1.912, 5.685, 10.356]]}}, "structure_relaxed_by_dft": {"cubic_cell_side_angstrom": 11.044, "positions_angstrom": {"Al": [[1.9, 0.197, 11.041], [3.202, 10.285, 4.212], [9.945, 2.939, 9.543], [10.727, 2.953, 6.599], [8.563, 4.897, 7.496]], "B": [[3.572, 7.072, 1.816], [10.078, 5.258, 5.304], [4.115, 1.375, 5.858], [3.593, 5.357, 3.517], [2.593, 3.185, 6.872], [9.36, 7.257, 8.545], [2.125, 5.787, 6.752], [2.687, 7.82, 5.452], [7.444, 4.772, 2.508], [9.186, 8.993, 6.905], [4.763, 4.183, 10.483]], "O": [[6.726, 10.287, 4.999], [2.184, 6.552, 5.55], [5.979, 6.75, 9.805], [1.758, 6.247, 7.945], [6.053, 0.301, 1.046], [10.442, 6.22, 4.351], [7.77, 9.759, 2.269], [0.94, 10.928, 7.335], [2.266, 0.9, 9.46], [4.789, 7.624, 2.349], [2.977, 8.556, 4.345], [6.397, 7.756, 4.525], [11.013, 3.863, 10.65], [5.381, 1.55, 5.283], [3.561, 3.999, 3.325], [5.951, 3.556, 10.51], [4.768, 6.645, 7.479], [10.598, 1.449, 5.758], [7.098, 1.095, 3.245], [1.386, 2.583, 7.425], [10.904, 5.338, 1.832], [8.671, 4.921, 3.023], [2.926, 6.094, 2.562], [7.929, 5.388, 10.922], [9.551, 3.438, 7.854], [0.526, 0.996, 0.709], [4.742, 10.946, 3.254], [6.883, 5.026, 8.02], [0.45, 9.992, 4.864], [3.512, 10.846, 0.715], [3.414, 0.256, 5.595], [0.573, 8.919, 2.21], [9.698, 9.219, 0.547], [2.617, 4.476, 6.577], [8.042, 8.412, 6.448], [1.187, 9.701, 10.752], [3.904, 8.758, 8.982], [5.546, 8.991, 6.818], [2.986, 8.454, 6.662], [8.392, 7.69, 9.411], [9.974, 8.289, 7.796], [1.724, 3.5, 1.473], [8.825, 5.267, 5.836], [3.667, 2.383, 6.669], [7.322, 7.896, 0.622], [9.533, 10.233, 6.51], [10.745, 1.487, 9.009], [4.521, 5.919, 4.351], [10.274, 2.769, 2.011], [7.196, 3.694, 1.684], [9.197, 7.414, 2.375], [6.48, 5.719, 2.7], [8.446, 2.877, 10.383], [0.325, 7.351, 10.796], [4.39, 4.816, 9.309], [10.432, 0.188, 2.916], [8.755, 0.879, 1.117], [4.067, 2.064, 1.813], [11.013, 4.318, 5.616], [2.058, 10.903, 3.08], [9.618, 5.977, 8.378], [3.198, 7.38, 0.591], [3.899, 4.285, 0.507]], "Si": [[3.287, 3.474, 1.813], [0.141, 3.85, 1.231], [9.85, 6.017, 2.882], [1.125, 1.159, 8.382], [6.68, 8.833, 5.694], [8.556, 8.578, 1.477], [5.553, 5.735, 8.543], [4.544, 0.557, 1.669], [7.479, 6.844, 10.43], [6.033, 0.48, 4.281], [10.907, 10.96, 6.052], [0.613, 10.206, 3.225], [0.242, 8.706, 0.576], [5.605, 6.796, 3.521], [4.325, 8.229, 7.56], [10.29, 1.183, 1.644], [7.495, 0.277, 1.887], [7.431, 3.821, 0.082]], "Sr": [[1.359, 8.619, 8.568], [4.943, 8.863, 11.036], [1.884, 5.667, 10.328]]}}, "run_times": ["melt and quench on the learned potential PET-MAD-S 1.6 (with VASP's single points, to correct its pressure), 6 runs (97 to 100 atoms): 6,651 to 8,139 s each on 4 vCPUs (AMD EPYC).", "r²SCAN+rVV10 relaxation in VASP, 6 runs (97 to 100 atoms): 227 to 625 s each on 16 vCPUs (AMD EPYC, Intel Xeon).", "r²SCAN response to a field in VASP, 3 runs (97 to 100 atoms): 1,291 to 2,126 s each on 16 vCPUs (AMD EPYC).", "r²SCAN+rVV10 force constants in VASP, 3 runs (97 to 100 atoms): 475 to 581 s each on 16 vCPUs (AMD EPYC, Intel Xeon).", "r²SCAN+rVV10 elastic constants in VASP, 5 runs (97 to 100 atoms): 727 to 1,268 s each on 16 vCPUs (AMD EPYC, Intel Xeon).", "HSE06 levels in VASP, 3 runs (97 to 100 atoms): 131 to 215 s each on 16 vCPUs (AMD EPYC, Intel Xeon).", "r²SCAN optical spectrum in VASP, 3 runs (97 to 100 atoms): 390 to 940 s each on 16 vCPUs (AMD EPYC).", "r²SCAN response to a field in VASP (again, by damped steps, as the Born charges had missed their sum rule) (100 atoms): 1,884 s on 16 vCPUs (AMD EPYC)."]}